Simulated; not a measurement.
{"formula": "Mg14CoCrO16", "space_group": "Pmmm", "property": "plasma frequency and Fermi velocity", "method": {"name": "r²SCAN+U (U = 2.3 eV on Co and 1 eV on Cr)", "program": "The DFT code and BoltzTraP2 26.3.1", "known_error": "In our tests on 28 metals, its plasma frequencies missed the measured ones by 13% in the median and were mostly too high, most of all in the magnets Fe and FeSn, at 1.7 and 2.6 times the measured."}, "notes": ["BoltzTraP2 interpolated the bands from 325 irreducible k-points. The sums over the Fermi surface are at 300 K, without spin–orbit coupling. The plasma frequency is Drude's, unscreened. All electrons are taken to have one mean free path λ, which isn't calculated. Correlations that make electrons heavier are left out.", "These figures depend on the U, and this method can leave a real Mott insulator metallic.", "These are the figures of the magnetic order that is given, and can change much with that order.", "The remaining notes are on the crystal's structure and ground state.", "r²SCAN+U can choose the wrong magnetic order, or give one to a crystal that really has none."], "caution": "Some of these results are doubtful; see the notes after them.", "values": {"plasma_frequency_eV": 1.21, "rms_fermi_velocity_1e5_m_per_s": 3.3, "resistivity_times_mean_free_path_1e-16_ohm_m2": 137, "lowest_plasma_frequency_eV": 0.01, "highest_plasma_frequency_eV": 2.09, "resistivity_times_mean_free_path_along_best_axis_1e-16_ohm_m2": 45.9, "resistivity_times_mean_free_path_along_worst_axis_1e-16_ohm_m2": null, "spin_polarisation_of_current_percent": 59}, "structure": {"cell": {"a": 4.214, "b": 8.411, "c": 8.441}, "sites": [["Mg", "1a", 0, 0, 0], ["Mg", "1c", 0, 0, 0.5], ["Mg", "2o", 0.5, 0.2518, 0], ["Mg", "2p", 0.5, 0.2496, 0.5], ["Mg", "2s", 0.5, 0, 0.2488], ["Mg", "2t", 0.5, 0.5, 0.2447], ["Mg", "4u", 0, 0.2509, 0.2459], ["Co", "1e", 0, 0.5, 0], ["Cr", "1g", 0, 0.5, 0.5], ["O", "1b", 0.5, 0, 0], ["O", "1d", 0.5, 0, 0.5], ["O", "1f", 0.5, 0.5, 0], ["O", "1h", 0.5, 0.5, 0.5], ["O", "2m", 0, 0.2411, 0], ["O", "2n", 0, 0.2539, 0.5], ["O", "2q", 0, 0, 0.2533], ["O", "2r", 0, 0.5, 0.2638], ["O", "4v", 0.5, 0.2509, 0.2506]], "relaxed_in": "r²SCAN+U (U = 2.3 eV on Co and 1 eV on Cr)", "starting_structure": "a calculated one from the Materials Project"}, "ground_state": {"method": "r²SCAN+U", "program": "dft", "energy_above_hull_meV_per_atom": 53, "magnetic_order": "ferromagnetic", "kind_of_order_is_decided_in_this_method": false}, "notes_on_the_results": {"notes": ["The plasma frequency is 2.09 eV along a, 0.06 along b and 0.01 along c, with a root mean square of 1.21.", "The resistivity times λ is 45.9 × 10⁻¹⁶ Ω m² along a, 37000 along b and over 100000 along c, with a harmonic mean of 137. A product of over 999 isn't given as a value, since it is only rough, and the k-mesh's noise can make it far too low.", "The mean plasma frequency is 1.08 eV for the majority spin and 0.55 eV for the minority spin, which add in squares. In these sums the two spins have 0.01 and 0.04 states per eV and atom, with root-mean-square velocities of 6.52 and 1.68 × 10⁵ m/s. With one relaxation time, the current's spin polarisation is 59%, in favour of the majority spin.", "A plasma frequency under 0.2 eV may be mostly the k-mesh's noise.", "Its free electrons move almost only along one direction. Such a metal often opens a gap by a Peierls distortion, which needs a larger cell or less symmetry than the relaxation allows.", "The remaining notes are on the crystal's structure and ground state.", "The lowest calculated mixture of competing phases rests on the fitted energy of Co, with which that metal's compounds are usually off by 0.1 eV for each of its atoms, and seldom by over 0.3. Alloys and other metal-rich compounds of Co are left out in r²SCAN+U, and one of them might lower the mixture.", "The magnetic order is undecided, since the lowest states are too close to rank with confidence.", "The crystal comes out as a metal with its U, which suits insulators: a U favours moments, and an order of charges or orbitals that would open a gap can be missed."]}, "run_times": {"this_property": ["r²SCAN+U single point with band energies, 5 runs (32 atoms, 720 k-points, spin-polarised): from 2.7 min (bands at 60 k-points) to 3.8 min (bands at 320 k-points) on 16 vCPUs (AMD EPYC), summing to 18 min.", "BoltzTraP2, band interpolation and Boltzmann transport, 3 runs (32 atoms, 2 bands): from 3 s (60 irreducible k-points) to 3 s (325 irreducible k-points) on 4 vCPUs (AMD EPYC), summing to 9 s.", "Together these used 4.7 vCPU-hours."]}}